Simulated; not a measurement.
{"step": "CH3CCH* → CH2CCH* + H*", "face": "TiN(100)", "about": "Part of a network of reactions for the thermal atomic layer deposition of TiN on itself. The slab was cut from the crystal at rev-vdW-DF2's lattice (a = 4.230 Å), and is 6.4 Å thick, with its lowest 50% of atoms held and N and Ti outermost. In rev-vdW-DF2 it had the lowest surface energy of 6 endings with the film's own formula, of 6 low-index faces that aren't polar, each in its smallest cell. In rev-vdW-DF2's tests of this slab with Cl, CO and an adatom, a finer k-mesh than the energies' moved an energy of adsorption by up to 0.03 eV (1.4%), a wider cell (where the site was the same) by 0.010 eV (0.5%), and more held layers by 0.12 eV (6.2%), where the percentages are of those energies' mean size. Its low work function can bring the program's warning of density in the vacuum, but 7.5 Å more vacuum moved the energies of NH₃, NH₂ and Br by under 0.001 eV (0.1% of their binding). Vibrations are taken on a rigid slab, so by the reduced mass the stretch of a bond to one of its N, other than H's, can be a quarter or more too low.", "method": "Plane-wave PAW DFT in our DFT code. rev-vdW-DF2 made the structures and vibrations, from starts that learned potentials proposed, and r²SCAN+rVV10, optB88-vdW and RPBE are single points on those structures. optB88-vdW is close kin to rev-vdW-DF2, so their agreement shows little, and RPBE has no dispersion, so it binds large fragments too weakly. A star marks what is adsorbed. Each fragment is alone in its cell on a clean face, where a film that grows is crowded and rough. Energies are electronic, with no zero-point energy unless they say so. The slab is Ti48N48, with its lowest 48 atoms held, in a cell of 1.07 nm² by 25 Å, with a dipole correction. Its k-mesh is 2×2 shifted for structures and 3×3 for energies, which are extrapolated from a Gaussian smearing of 0.2 eV. Each energy had a search for lower electronic states. rev-vdW-DF2's also tested for a magnet, and the other methods have spin only where it found one. Wavenumbers are with the slab held still, so by the reduced mass the stretch of a bond to one of its atoms is too low, by up to about half where that atom is much the lighter. Reactants and products are each at their lowest found, and apart, from runs that aren't among those timed here. Free molecules and solids were relaxed in rev-vdW-DF2 too, in cells and meshes of their own, and each method has one cutoff for them and the slab. Atoms count as bonded within 1.22 times the sum of their covalent radii plus 0.1 Å, and hollows of different stacking aren't told apart.", "search": "The learned potential PET-MAD began 18 scans and 40 guesses with the bonds half made, and refined the lowest, which it also tried at 24 other places. Another learned potential climbed from 32 copies of the lowest tops. DFT tried 4 of the lowest paths, and a lower one may exist. Moves between sites and conformers are taken to be faster than the step. One calculator jumped between all these structures, which is the likely cause of any warning on its trajectory's energy.", "known_errors": ["Against 15 barriers of small molecules on Ru, Rh, Ir and NiAl, derived from measurements (three are those of functionals that match molecular beams, one of them RPBE), the mean absolute error was 0.41 eV (46% of the mean size) in rev-vdW-DF2, 0.50 (55%) in r²SCAN+rVV10, 0.35 (39%) in optB88-vdW and 0.16 (18%) in RPBE. On average rev-vdW-DF2 put the 7 from the gas 0.56 eV (77%) too low, the 5 splittings on the surface 0.29 eV (31%) too low and the 3 recombinations 0.28 eV (22%) too high. In rev-vdW-DF2, 29 differences between them of over 0.2 eV (0.87 on average) were 58% off, and 86% had the right sign. So rev-vdW-DF2 missed our pass mark (0.2 eV and 25%, with differences under 50% off and 85% right in sign). RPBE met it. Trends between faces are barely tested. No measured case had a halogen, a precursor or a large ligand, or was on Mo or a silicide.", "A random 162 steps were searched again on PET-MAD alone, about three times as hard and from another seed. In rev-vdW-DF2 its top was over 0.1 eV lower (about 14% of a typical barrier) in 24, and that much higher in 11. Only 10 of the lower ones were converged saddles that lead to the products, and those were at most 0.5 eV lower.", "As a test of the program alone, VASP made r²SCAN+rVV10 single points on the same structures for 1099 steps of smaller fragments without spin. Its barriers differed from our DFT code's by a mean 0.004 eV (0.6% of their mean size), and by at most 0.03."], "outcome": "The top is a saddle that was converged on DFT's forces, with a negative curvature along its mode. DFT relaxations from its two sides gave the structures before and after it. Those could stop at 0.05 eV/Å, so either may be a shelf and no true minimum.", "top_above_the_reactants_eV": {"rev-vdW-DF2": 1.07, "r²SCAN+rVV10": 1.08, "optB88-vdW": 1.04, "RPBE": 1.1, "range": "0.06 eV, 6% of their mean size (0.04 eV without RPBE)"}, "top_above_the_free_molecule_eV": {"rev-vdW-DF2": 0.44, "r²SCAN+rVV10": 0.31, "optB88-vdW": 0.43, "RPBE": 1.3, "range": "0.99 eV, 160% of their mean size (0.13 eV without RPBE)", "signs": "agree"}, "reaction_energy_eV": {"rev-vdW-DF2": 0.16, "r²SCAN+rVV10": -0.07, "optB88-vdW": -0.03, "RPBE": 0.08, "range": "0.23 eV, of values near zero (0.23 eV without RPBE)", "signs": "differ"}, "rates": {"about": "By transition-state theory, at kT/h over the highest in free energy of the top and the two sides, with no tunnelling, diffusion or count of equivalent paths. Where two fragments meet, a constant is per site, and is to be multiplied by both coverages. The adsorbate's atoms vibrate harmonically on a rigid slab, with imaginary modes and those under 50 cm⁻¹ raised to that, which understates the entropy of what is loosely bound.", "°C": [200, 300, 400], "forward": {"rev-vdW-DF2_zero_point_change_to_the_top_eV": -0.19, "rev-vdW-DF2_prefactor_over_the_top_at_300_°C_per_s": "1.4e+13", "log10_rate_constant_per_s": {"rev-vdW-DF2": [3.6, 5.4, 6.7], "r²SCAN+rVV10": [3.6, 5.3, 6.6], "optB88-vdW": [3.9, 5.6, 6.8], "RPBE": [3.3, 5.2, 6.4], "range": [0.6, 0.4, 0.4], "range_without_RPBE": [0.3, 0.3, 0.2]}}, "backward": {"rev-vdW-DF2_zero_point_change_to_the_top_eV": 0.01, "rev-vdW-DF2_prefactor_over_the_top_at_300_°C_per_s": "8.3e+12", "log10_rate_constant_per_s": {"rev-vdW-DF2": [3.1, 4.8, 6.0], "r²SCAN+rVV10": [0.6, 2.8, 4.3], "optB88-vdW": [1.4, 3.4, 4.8], "RPBE": [2.0, 3.9, 5.3], "range": [2.5, 2.0, 1.7], "range_without_RPBE": [2.5, 2.0, 1.7]}}, "from_the_gas": {"about": "Of an ideal gas that is trapped at every collision, and then either leaves or takes this step, on 15 sites a nm².", "collisions_per_site_and_s_at_10_Pa": [13000.0, 12000.0, 11000.0], "log10_chance_per_collision": {"rev-vdW-DF2": [-7.6, -6.8, -6.3], "r²SCAN+rVV10": [-6.1, -5.7, -5.3], "optB88-vdW": [-7.5, -6.7, -6.2], "RPBE": [-16.7, -14.4, -12.7], "range": [10.6, 8.7, 7.4], "range_without_RPBE": [1.5, 1.1, 1.0]}}}, "in_rev-vdW-DF2": {"apart": {"CH3CCH*": "C to 1 N and 2 Ti; C to 1 Ti", "CH2CCH*": "C to 1 Ti (×2)", "H*": "H to 1 Ti"}, "along_the_path": {"before": {"eV_against_the_top_on_the_structures_mesh": -0.94, "parting_C4–H6_Å": 1.1, "bonded": "no bond to the slab"}, "top": {"eV_against_the_top_on_the_structures_mesh": 0.0, "parting_C4–H6_Å": 1.47, "bonded": "C to 1 Ti (×2); H to 1 N and 1 Ti"}, "after": {"eV_against_the_top_on_the_structures_mesh": -0.58, "parting_C4–H6_Å": 2.64, "bonded": "C to 1 Ti (×2); H to 1 N"}}, "at_the_top": {"bonds_to_the_slab_Å": {"C1–Ti(s)": [2.5], "C4–Ti(s)": [2.63], "H6–N(s)": [1.3], "H6–Ti(s)": [2.01]}, "own_bonds_Å": {"C1–H2": 1.08, "C1–C3": 1.24, "C3–C4": 1.41, "C4–H5": 1.1, "C4–H7": 1.1}, "bader_charge_e": -0.19, "bader_charges_e": {"C1": -0.16, "H2": 0.12, "C3": -0.32, "C4": -0.19, "H5": 0.02, "H6": 0.3, "H7": 0.03}, "work_function_eV": {"clean": 3.17, "with_it": 3.27}, "d_band_centre_of_the_bonded_atoms_when_clean_eV": 0.79, "largest_move_of_a_slab_atom_Å": 0.12, "wavenumbers_cm-1": "1262i 97 108 129 213 312 345 487 507 599 657 895 1010 1036 1154 1384 1459 1984 2942 3008 3280", "structure_Å": "C1 0.00 0.00 2.44; H2 0.59 -0.80 2.84; C3 -0.86 0.87 2.60; C4 -1.75 1.95 2.39; H5 -2.82 1.68 2.43; H6 -1.04 2.31 1.16; H7 -1.56 2.85 2.99; Ti(s) 0.03 0.21 -0.06; Ti(s) -2.55 1.92 -0.11; N(s) -0.40 2.36 0.03"}}, "notes": ["In RPBE the reactant lies above the free molecule at this structure, so that method's rates here mean little.", "No barrier was sought between the gas and its adsorbed state."], "run_times": ["a search for a fragment's poses with the learned potential PET-MAD (103 atoms): 463 s on 16 vCPUs (Intel Xeon).", "a search for a step's saddles with the learned potential PET-MAD (103 atoms): 817 s on 16 vCPUs (AMD EPYC).", "rev-vdW-DF2 search for a saddle and its ends in our DFT code, with the learned potential PET-MAD choosing the steps, 2 runs (103 atoms): 479 to 2,327 s each on 16 vCPUs (AMD EPYC, Intel Xeon).", "rev-vdW-DF2 relaxation of a slab in our DFT code (96 atoms): 72 s on 16 vCPUs (Intel Xeon).", "rev-vdW-DF2 single point on a slab in our DFT code, with a search for lower electronic states, 3 runs (96 to 103 atoms): 53 to 708 s each on 16 vCPUs (AMD EPYC, Intel Xeon).", "r²SCAN+rVV10 single point on a slab in our DFT code, with a search for lower electronic states, 2 runs (96 to 103 atoms): 141 to 272 s each on 16 vCPUs (AMD EPYC).", "optB88-vdW single point on a slab in our DFT code, with a search for lower electronic states, 2 runs (96 to 103 atoms): 53 to 72 s each on 16 vCPUs (AMD EPYC).", "RPBE single point on a slab in our DFT code, with a search for lower electronic states, 2 runs (96 to 103 atoms): 125 to 153 s each on 16 vCPUs (Intel Xeon).", "searches for saddles and their ends with a learned potential, and not DFT (103 atoms): 23 s on one shared H100.", "rev-vdW-DF2 force constants of an adsorbate by finite differences in our DFT code, 2 runs (103 atoms): 478 to 569 s each on 16 vCPUs (Intel Xeon)."]}